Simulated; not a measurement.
{"formula": "PuRu2", "space_group": "Fd-3m", "property": "electric field gradients and quadrupole couplings", "method": {"name": "r²SCAN", "program": "dft", "known_error": "In our tests on 74 crystals, none a known magnet or with a U, 83 quadrupole couplings lay typically 10% from the measured ones, but small ones can be far off, and in four salts with nearly degenerate d orbitals Fe's Mössbauer splittings were mostly 1.6 to 3 times too large."}, "notes": ["The gradients are for atoms at rest. Vzz is the tensor's principal value of largest size. A coupling is the size of eQVzz/h, for the isotope's tabulated quadrupole moment Q (Stone, IAEA, INDC(NDS)-0833, 2021).", "Spin–orbit coupling is left out, which can move the gradients at and beside Pu. In our tests it moved some heavy elements' by next to nothing, and Bi's in Bi₂Se₃ by over half.", "The gradients are those of the magnetic state, whose order, uneven filling of the orbitals or slight distortion can give a site a gradient or an asymmetry that the structure's symmetry forbids. Where it makes a site's atoms differ, the largest is given. An NQR line leaves out the hyperfine field of that order, which would split it.", "The remaining notes are on the crystal's structure and ground state.", "A real form can lie above another if it is made at high pressure or temperature. DFT can also misrank two forms, as r²SCAN puts rutile above anatase, and hcp Co above bcc.", "A partly filled 5f shell has several states in r²SCAN, and a calculation can end in one that is up to 0.1 eV per atom above the lowest, with another gap and another ranking of the magnetic orders. In our tests, r²SCAN's volumes for metals with moments on plutonium ran from 6% too small to 10% too large.", "The ground state's moments on plutonium are the spins alone, without the orbital moments that spin–orbit coupling brings. The real moments on plutonium, and their order, may be quite different, and in many such metals they vanish.", "DFT can miss strong correlation in the 5f bands of plutonium, so the real states at the Fermi level may be quite different.", "The magnetic orders were compared without spin–orbit coupling, which is strong on Ru, and can change which is lowest.", "r²SCAN can give a metal moments that are too large, or that the real one lacks, and can choose the wrong order."], "caution": "The crystal's structure or ground state is in some doubt; see the notes after the results.", "values": {"sites": {"Pu": {"Vzz_1e21_V_per_m2": 0.0}, "Ru": {"Vzz_1e21_V_per_m2": -8.22, "asymmetry": 0.0, "Vzz_axis": "along ⟨111⟩", "isotope": "101Ru", "quadrupole_coupling_size_MHz": 91.4, "highest_NQR_line_MHz": 27.4}}}, "structure": {"origin_choice": 2, "cell": {"a": 7.531}, "sites": [["Pu", "8a", 0.125, 0.125, 0.125], ["Ru", "16d", 0.5, 0.5, 0.5]], "relaxed_in": "r²SCAN", "starting_structure": "a measured one from the Crystallography Open Database"}, "ground_state": {"method": "r²SCAN", "program": "dft", "energy_above_hull_meV_per_atom": 15, "magnetic_order": "ferrimagnetic"}, "notes_on_the_results": {"notes": ["Among the atoms of Ru, Vzz lies along 4 different directions.", "By Löwdin's projections, Ru's d orbitals hold 7.18 electrons, and dxy + dx²−y² − (dxz + dyz)/2 − dz² is +0.11, with z along the axis of Vzz. These counts move charge from anions to cations, so they compare only between sites with like neighbours, and to about 0.03 electron. A positive imbalance makes Vzz more positive, but uneven p orbitals, which aren't counted, often outweigh it.", "The remaining notes are on the crystal's structure and ground state.", "The crystal lies 15 meV per atom above another structure of this formula, one built by analogy with a form of SmRu₂, in space group P6_3/mmc."]}, "run_times": {"this_property": ["r²SCAN single point with electric field gradients (6 atoms, 16×16×16 k-mesh, spin-polarised): 23 s on 16 vCPUs (AMD EPYC).", "r²SCAN single point with electric field gradients (6 atoms, 12×12×12 k-mesh, spin-polarised): 49 s on 4 vCPUs (AMD EPYC).", "r²SCAN single point (6 atoms, 1,024 k-points, spin-polarised): 32 s on 4 vCPUs (AMD EPYC).", "Together these used 12 vCPU-minutes."]}}